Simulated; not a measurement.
{"formula": "InCrUO6", "space_group": "P-31c", "property": "refractive index and optical absorption", "method": {"name": "r²SCAN+U by independent particles, moved to HSE06's gap, without excitons, local fields, phonons or spin–orbit coupling", "program": "dft", "known_error": "We have no test on magnets, and in our tests on 54 other crystals with direct gaps over 1.2 eV, it missed the refractive index measured below the gap by 3% on average."}, "notes": ["The onsets share the error of HSE06's gap. In our tests on 44 magnetic insulators of 3d metals, HSE06 missed the measured gap, mostly an edge of absorption, by 0.7 eV on average, and was usually too wide.", "The remaining notes are on the crystal's structure and ground state.", "In our tests on oxides, the gap in r²SCAN with a U missed measured ones by 0.5 eV on average, and was about as often too wide as too narrow.", "With spin–orbit coupling a gap in r²SCAN+U is usually too narrow, so it needn't be nearer the real one than the gap without.", "r²SCAN+U can choose the wrong magnetic order, or give one to a crystal that really has none."], "caution": "Some of these results are doubtful; see the notes after them.", "structure": {"cell": {"a": 5.21, "c": 9.268}, "sites": [["In", "2c", "1/3", "2/3", 0.25], ["Cr", "2d", "2/3", "1/3", 0.25], ["U", "2b", 0, 0, 0], ["O", "12i", 0.0247, 0.3436, 0.6291]], "relaxed_in": "r²SCAN+U (U = 1 eV on Cr and 1 eV on uranium)", "starting_structure": "a calculated one from the Alexandria database"}, "values": {"refractive_index_at_long_wavelengths": 2.26, "electronic_permittivity": 5.13, "refractive_index_at_589_nm": 2.37, "refractive_index_at_589_nm_by_polarisation": {"across c": 2.37, "along c": 2.36}, "birefringence_at_long_wavelengths": 0.008, "birefringence_at_589_nm": 0.003, "abbe_number": 15, "onset_of_direct_absorption_at_1_per_μm_eV": 3.23, "onset_above_band_gap_eV": 0.38, "onset_of_direct_absorption_at_10_per_μm_eV": 3.39, "direct_absorption_at_589_nm_per_μm": 0, "efficiency_of_an_ideal_solar_cell_0.5_μm_thick_by_direct_absorption_percent": 3.8}, "ground_state": {"method": "r²SCAN+U", "program": "dft", "energy_above_hull_meV_per_atom": 42, "magnetic_order": "ferromagnetic"}, "notes_on_the_results": {"notes": ["Every transition is moved up by 1.42 eV, which makes the least direct gap 2.86 eV, as in HSE06. That is also its band gap, to within 0.02 eV.", "The transition across r²SCAN+U's least direct gap, at M, is forbidden or nearly so: its Kane energy 2|p|²/m is under 0.01 eV. The first transition at that point whose mean Kane energy is 1 eV or more lies 1.95 eV higher.", "Direct absorption that is under 1 per μm, but can still matter in a thick piece, begins at the least direct gap of 2.86 eV.", "Some polarisation reaches 1 per μm at 3.03 eV, and at 3.24 eV all of them do, a spread of 0.21 eV. By axis, it is first reached at 3.24 eV across c and 3.03 eV along c. In between, the strongest absorption falls back to 0.87 per μm, at 3.12 eV.", "Up to 10 eV, the mean ε₂, smoothed by 0.1 eV, has peaks of 2.3 at 3.5 eV, 5.0 at 4.7 eV, 4.7 at 5.9 eV and 6.1 at 7.5 eV.", "Sunlight (AM1.5G) offers 2.7 mA/cm² above the band gap of 2.85 eV, of which a film 500 nm thick on a mirror, with no reflection at its front, absorbs 1.6. With only the radiative loss of a perfect absorber with that gap, a film's efficiency would be 3.8%.", "In a magnet one shift for all transitions is crude, and those within an ion's own shell, which colour many such crystals, are missing. If p, d or f levels of uranium form a band edge, spin–orbit coupling mixes them, which can brighten a weak or forbidden transition, though not one that parity forbids, and can shrink the spread between polarisations. r²SCAN+U misplaces the f levels of uranium, so the transitions from or to them are unreliable.", "Spin–orbit coupling, which is left out, narrows the band gap by an estimated 0.16 eV, and may move the onsets by as much. The Abbe number would be lower, with the edge so near to blue light."]}, "run_times": {"this_property": ["HSE06 single point with band energies (18 atoms, 48 k-points, bands at 2 k-points, spin-polarised): 64 s on 16 vCPUs (AMD EPYC).", "r²SCAN+U single point with independent-particle optics, 2 runs (18 atoms, 196 k-points, spin-polarised): 14 s (1 k-point for the optics, 57 empty bands) and 4.1 min (84 empty bands, k·p interpolation between the k-points) on 16 vCPUs (AMD EPYC).", "Together these used 87 vCPU-minutes."]}}